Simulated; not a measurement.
{"formula": "Li4CaB10O16(OH)4", "space_group": "Pnc2", "property": "point defect", "of": {"defect": "Li on Ca's site"}, "method": {"name": "HSE06 supercell at one k-point, with the atoms held where r²SCAN left them after a search in PBEsol, and corrected for its size", "program": "VASP 6.6.1, with our DFT code for the band gap and the permittivities, and pydefect 0.10.1 for the correction", "known_error": "This sort of defect wasn't checked systematically, but donors' levels deeper than 0.1 eV were 0.3 eV from measured ones on average, and anion vacancies' 0.5 eV; it binds localised holes less deeply than our study in r²SCAN, by up to 2 eV in the widest gaps."}, "notes": ["Charges from +1 to −1 were calculated, in a supercell of 156 atoms whose images lie 12.1 Å apart. There, at one mean-value k-point, away from Γ, VASP relaxed nine defect structures with PBEsol, and then, with r²SCAN, the best at each charge that the defect held. A relaxation stops, often at its first step in the second functional, once it is predicted to gain under 4 meV more in the first or 8 meV in the second, and that gain is counted. One that runs out of steps may have up to 50 meV left. The size correction (after Kumagai and Oba) uses a static permittivity of 6.5 to 8.6 by axis.", "Only the nearest neighbours are listed, so longer bonds may be left out.", "The remaining notes are on the crystal's structure and ground state.", "The gap in r²SCAN is typically 20 to 30% too narrow, by our tests."], "caution": "Some of these results are doubtful; see the notes after them.", "structure": {"cell": {"a": 8.284, "b": 8.793, "c": 9.335}, "sites": [["Li", "4c", 0.1767, 0.057, 0], ["Li", "4c", 0.3246, 0.5464, 0.1907], ["Ca", "2a", 0, 0, 0.372], ["H", "4c", 0.3194, 0.1211, 0.3649], ["H", "4c", 0.3147, 0.6475, 0.7686], ["B", "2a", 0, 0, 0.7206], ["B", "2b", 0.5, 0, 0.9676], ["B", "4c", 0.0714, 0.7484, 0.608], ["B", "4c", 0.1821, 0.225, 0.752], ["B", "4c", 0.3165, 0.7231, 0.4516], ["B", "4c", 0.4304, 0.2399, 0.0945], ["O", "4c", 0.0665, 0.1811, 0.1611], ["O", "4c", 0.0976, 0.5976, 0.1191], ["O", "4c", 0.1016, 0.0932, 0.8077], ["O", "4c", 0.1779, 0.6606, 0.5354], ["O", "4c", 0.2193, 0.1753, 0.3747], ["O", "4c", 0.2441, 0.6685, 0.8481], ["O", "4c", 0.3257, 0.1752, 0.6744], ["O", "4c", 0.3944, 0.0925, 0.0641], ["O", "4c", 0.399, 0.5996, 0.3815], ["O", "4c", 0.4277, 0.6935, 0.051]], "relaxed_in": "r²SCAN", "starting_structure": "a calculated one from the Materials Project"}, "values": {"host_band_gap_eV": 6.85, "stable_charges": [0, -1], "further_charges_may_be_stable": true, "transition_levels": [{"charges": "0/-1", "above_valence_band_eV": 0.82, "below_conduction_band_eV": 6.04}]}, "ground_state": {"method": "r²SCAN", "program": "our DFT code", "energy_above_hull_meV_per_atom": 2, "magnetic_order": "none"}, "notes_on_the_results": {"notes": ["VASP then ran HSE06 on two of the defect's structures and on the perfect cell, with the atoms held. Those are the states that were stable in r²SCAN or might become so, and the hybrid hasn't tested any other charge. The valence-band top is the perfect cell's highest level, moved by r²SCAN's step from its k-point to the true top, and the gap of 6.9 eV is HSE06's by our DFT code.", "As the Fermi level rises through the gap, the defect's charge goes from 0 to −1. (0/−1) lies 0.82 eV above the valence-band top and 6.04 eV below the conduction-band bottom. No positive state was found to be stable in the gap (but no starting structure put a second hole into the first one's distortion).", "Counting from the valence-band top, the study from r²SCAN's energies, in the same gap, has (0/−1) at 1.97 eV. That study's energy at a charge of 0 isn't plain r²SCAN's, whose self-interaction tends to spread a carrier. The trapped hole's energy is taken from its orbital, as calculated in the same structure without that carrier.", "At a charge of −1, it has 5 O at 2.04 to 2.72 Å and 2 H at 2.37 to 2.43 Å, where Ca had 8 O at 2.38 to 2.59 Å and 2 H at 2.85 Å (of which 3 O are now 2.96 to 3.19 Å away), and lies 0.6 Å off the site, and one H atom has moved 0.9 Å towards the defect's site. At a charge of 0, with one unpaired electron and 72% of the atoms' spin on one O, it has 5 O at 1.95 to 2.70 Å and 2 H at 2.37 to 2.87 Å, where Ca had 8 O at 2.38 to 2.59 Å and 2 H at 2.85 Å (of which 3 O are now 3.14 to 3.58 Å away), and lies 1.0 Å off the site, and one H atom has moved 1.2 Å towards the defect's site.", "With self-interaction taken out, the study in r²SCAN traps a hole 1.97 eV from the valence-band top, at a charge of 0. Methods can differ by half an eV or more on such a carrier, even on one structure.", "HSE06 often makes so wide a gap too narrow, by a few tenths of an eV or, in the widest, by over 2 eV, so levels may lie further from one edge or both than is given, and one just inside the true gap may be missed."]}, "run_times": {"this_property": ["Our DFT code, r²SCAN single point (78 atoms, 3×3×3 k-mesh): 28 s on 16 vCPUs (Intel Xeon).", "Our DFT code, HSE06 single point (78 atoms, 8 k-points): 5.0 min on 16 vCPUs (Intel Xeon).", "Our DFT code, r²SCAN single point with band energies (78 atoms, 36 k-points, bands at 4 k-points): 17 s on 16 vCPUs (AMD EPYC).", "Our DFT code, r²SCAN DFPT Γ-point phonons, permittivity and Born charges with their ground state (78 atoms, 3×3×3 k-mesh, further k-points of its own for the field's response): 13 min on 16 vCPUs (Intel Xeon).", "pydefect, finite-size charge corrections, 18 runs: 2 to 3 s each on 4 vCPUs (AMD EPYC), summing to 47 s.", "Its runs, timed or not, include those on the perfect crystal, and the semilocal search for the defect's structures."]}}